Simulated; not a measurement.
{"formula": "CaLaPdPt", "space_group": "F-43m", "property": "orbital make-up of the electronic states", "method": {"name": "r²SCAN, with Löwdin's projections of the states", "program": "our DFT code", "known_error": "In our tests on 61 crystals, our DFT code and VASP agreed within 0.05 eV on a centre and 1 point on a share nine times in ten, but another choice of orbitals often changes a share by 10 to 60% of itself, and typically moves a centre by 0.1 eV, or by 0.3 for an early metal's d and 0.7 for a metal's p."}, "notes": ["Our DFT code projects the states on free atoms' orbitals, made orthogonal by Löwdin's method, and our own script averages over energy, so counts and shares are approximate.", "A shell's centre is the mean energy of the middle 80% of its filled states, over all its element's atoms, and its marks are the means around their 10% and 90% points. Its count includes its share of the bonds, so a formally empty shell has one too.", "Energies are from the Fermi level, and states are counted down to −12 eV, or −17 for La 5d. A shell may have gaps between its marks, so its centre is a mean and needn't be a level. Weight in a distant band can pull a mark far out, and the centre too.", "Densities of states are of both spins, and are converged to about 5%, except beside narrow peaks and in dips. Those at the Fermi level are averaged over about 0.1 eV, so beside a steep edge they take in its tail.", "The rest of the states lies in shells that aren't named, such as most elements' outer s, or in no orbital, as between the atoms. Most metals' empty p shells aren't projected on, so their neighbours' counts and shares take in part of that weight.", "The empty d shell of Ca is projected on for the shares, and not for the counts.", "The d shells of Ca and La are wide enough to take in part of the neighbours' states, so their weight in the filled states and at the Fermi level can be too high.", "The f shell of La is empty in the free atom, so its count is mixed in from other states, and its weight in the filled states and at the Fermi level depends much on the projection.", "These states are calculated without spin–orbit coupling, which would split Pt 5d."], "values": {"filled_shells": {"La 5d": {"electrons_per_atom": 2.3, "centre_eV": -2.71, "lower_mark_eV": -4.3, "upper_mark_eV": -0.3}, "La 4f": {"electrons_per_atom": 0.2, "centre_eV": -2.57, "lower_mark_eV": -3.7, "upper_mark_eV": -0.6}, "Pd 4d": {"electrons_per_atom": 9.4, "centre_eV": -3.03, "lower_mark_eV": -3.9, "upper_mark_eV": -2.2}, "Pt 5d": {"electrons_per_atom": 9.2, "centre_eV": -3.18, "lower_mark_eV": -3.9, "upper_mark_eV": -2.2}}, "states_at_the_fermi_level_per_eV_per_atom": 0.53, "mean_states_per_eV_per_atom_in_ranges_from_the_fermi_level": {"−1.5 to 0 eV": 0.4, "−0.3 to 0 eV": 0.49, "0 to 0.3 eV": 0.59, "0 to 1.5 eV": 0.62}, "shares_at_the_fermi_level_percent": {"La 5d": 43, "Ca 3d": 12, "Pt 5d": 8, "Pd 4d": 6, "La 4f": 3, "the rest": 28}, "states_at_the_fermi_level_per_eV_per_atom_of_its_element": {"Ca 3d": 0.25, "La 5d": 0.91, "La 4f": 0.06, "Pd 4d": 0.13, "Pt 5d": 0.18}}, "structure": {"cell": {"a": 7.155}, "sites": [["Ca", "4a", 0, 0, 0], ["La", "4b", 0.5, 0.5, 0.5], ["Pd", "4c", 0.25, 0.25, 0.25], ["Pt", "4d", 0.75, 0.75, 0.75]], "relaxed_in": "r²SCAN", "starting_structure": "a calculated one from the Alexandria database"}, "ground_state": {"method": "r²SCAN", "program": "our DFT code", "energy_above_hull_meV_per_atom": 45, "magnetic_order": "none"}, "notes_on_the_results": {"notes": ["Within 1.5 eV of the Fermi level the density of states, per eV and atom and averaged over about 0.1 eV, is highest (0.90) at −1.25 eV. It stays above half of that from −1.48 to −1.07 eV. Within 1.5 eV of the Fermi level it is lowest (0.046) at −0.80 eV."]}, "run_times": {"this_property": ["Our DFT code, r²SCAN single point with density of states, 2 runs (4 atoms, 9×9×9 k-mesh, 16×16×16 k-mesh for the density of states): 17 s each on 4 vCPUs (AMD EPYC).", "Of these, the runs added for the analysis of the shells (methods run: r²SCAN) used 68 vCPU-seconds.", "Of these, the runs added for the analysis of the Fermi level (methods run: r²SCAN) used 68 vCPU-seconds.", "A calculation may also rest on runs that weren't added for it."]}}